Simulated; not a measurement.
{"material": "amorphous Al₆₃Hf₃₇ oxide", "family": "optical oxide films and glasses", "design": {"base": "Al", "second": "Hf", "second_percent": 37, "third": null, "third_percent": 0, "fourth": null, "fourth_percent": 0}, "nominal_atomic_percent": {"Al": 23.46, "Hf": 13.78, "O": 62.76}, "method": "One cell of this glass, which learned potentials quenched from the melt and DFT then relaxed. One cell's values scatter about the glass's. Springs kept the hot anions from pairing. So fast a quench leaves more disorder than a real glass has, and the composition may really crystallise or unmix. VASP then calculated the cells in r²SCAN+rVV10 at one k-point, without spin. A cell counts as relaxed if no force is over 0.15 eV/Å. A learned potential proposes how the ions follow a strain or a field, and directions in which it slides are pinned. That can leave one cell's modulus a fifth too high. The moduli are Voigt's averages, an upper bound. Neighbours are counted within 1.32 times the cation's usual distance to its three nearest anions, and their means are over the cations. The mean bond length averages each kind of bond's median. The formation energy is from the elements' crystals and molecules, whose runs had their own cutoff and k-meshes, with no correction. The electrons' responses are plain r²SCAN's. The spectrum is of independent electrons on a finer mesh, with the empty bands raised by HSE06's shift. Tauc's line is fitted where α is 30,000 to 200,000 per cm, and no gap is given where it ends well below the cells' lowest transitions. The index is at 633 nm, from ε∞ in a finite field, with that spectrum's dispersion.", "check_against_measurements": {"summary": "Against measurements on dense films and bulk glasses of oxides and oxynitrides, this method's mean error, and its root-mean-square error in a change, were: density 1% low and 5% (45 cases); Young's modulus 18% low and 21% (29 cases); index 1% high and 3% (34 cases); dielectric constant κ 3% low and 37% (76 cases); Tauc gap 13% low and 23% (31 cases, and 1 with no value). Over amorphous materials of all sorts, they were 1% high and 2% for 50 bond lengths, and 1% high and 13% for 53 coordination numbers. No formation energy or thermal conductivity was compared.", "properties": {"density": {"bar": "met", "least_change_taken_as_resolved": "12%"}, "Young's modulus": {"bar": "missed, with an error in a change of 21% (23% among films), against a bar of 11% and 64% for predicting no change", "least_change_taken_as_resolved": "26%"}, "refractive index": {"bar": "missed, with an error in a change of 4.1% among films, against a bar of 3.5% and 19% for predicting no change", "least_change_taken_as_resolved": "7%"}, "dielectric constant κ": {"bar": "missed, with an error in a change of 37% (45% among films), against a bar of 15% and 90% for predicting no change", "least_change_taken_as_resolved": "57%"}, "Tauc gap": {"bar": "missed, with an error in a change of 23%, against a bar of 9% and 39% for predicting no change", "least_change_taken_as_resolved": "26%"}, "mean bond length": {"bar": "missed, with an error in a change of 2.7% among films, against a bar of 2% and 22% for predicting no change", "least_change_taken_as_resolved": "4%"}, "mean coordination number": {"bar": "missed, with an error in a change of 13% (15% among films), against a bar of 10% and 69% for predicting no change", "least_change_taken_as_resolved": "17%"}}}, "atoms_in_the_cell": {"Al": 24, "Hf": 14, "O": 64}, "density_g_per_cm3": 5.849, "youngs_modulus_gpa": 146.84, "mean_coordination": 5.184, "mean_bond_length_angstrom": 1.926, "formation_energy_ev_per_atom": -3.437, "static_dielectric_constant": 11.93, "refractive_index": 1.84, "tauc_gap_ev": 5.875, "bulk_modulus_gpa": 139.994, "shear_modulus_gpa": 55.404, "electronic_dielectric_constant": 3.314, "hse06_gap_between_levels_at_gamma_ev": 5.535, "failures": [], "structure_from_the_learned_potential": {"cubic_cell_side_angstrom": 10.583, "positions_angstrom": {"Al": [[0.533, 7.61, 8.07], [6.351, 2.02, 1.248], [5.091, 7.89, 7.119], [8.106, 7.977, 5.459], [2.818, 9.513, 9.324], [3.776, 0.351, 6.83], [1.078, 1.339, 8.216], [1.133, 3.311, 5.695], [10.19, 7.637, 2.767], [2.541, 8.599, 5.455], [9.116, 0.73, 7.491], [8.004, 8.793, 8.063], [6.037, 4.966, 10.195], [4.283, 5.364, 7.697], [8.594, 3.601, 2.511], [4.763, 1.951, 4.031], [0.782, 9.919, 1.254], [2.372, 0.747, 3.981], [10.448, 9.759, 5.444], [2.906, 6.483, 9.874], [10.577, 1.646, 3.328], [5.794, 8.969, 3.689], [5.295, 7.937, 10.187], [8.628, 3.517, 5.702]], "Hf": [[8.781, 5.626, 7.902], [4.132, 4.512, 1.795], [8.771, 2.989, 9.818], [3.793, 5.291, 4.796], [6.004, 3.015, 7.216], [7.944, 9.31, 0.789], [6.9, 6.683, 2.347], [6.046, 0.458, 9.342], [3.055, 7.617, 2.483], [7.511, 1.092, 4.556], [0.866, 4.693, 1.667], [0.346, 6.244, 5.282], [2.864, 1.538, 0.783], [1.093, 4.201, 8.982]], "O": [[2.536, 5.673, 2.446], [10.412, 3.881, 0.09], [9.514, 0.472, 4.137], [4.322, 3.664, 3.702], [6.485, 10.049, 4.815], [7.516, 4.406, 6.723], [4.689, 7.09, 8.679], [5.978, 2.2, 5.363], [6.849, 7.946, 7.006], [2.436, 3.378, 1.508], [0.324, 5.902, 7.655], [4.04, 8.867, 3.692], [6.967, 8.713, 9.706], [9.359, 7.729, 8.554], [4.592, 9.539, 9.439], [10.318, 3.219, 2.601], [1.4, 5.737, 10.55], [9.92, 1.467, 8.935], [0.978, 8.142, 6.425], [3.922, 9.13, 6.539], [4.12, 5.293, 10.582], [2.375, 7.109, 4.53], [3.579, 1.218, 2.76], [4.865, 6.192, 2.969], [8.983, 6.517, 5.997], [1.945, 4.802, 5.278], [8.347, 1.87, 6.381], [1.114, 8.37, 2.081], [1.939, 7.996, 9.076], [2.71, 5.348, 8.423], [9.718, 3.917, 8.227], [0.148, 0.367, 6.852], [2.473, 0.163, 8.066], [0.07, 5.985, 3.187], [1.846, 2.294, 9.7], [8.851, 9.374, 6.362], [1.599, 9.902, 4.711], [7.816, 4.924, 9.607], [2.143, 10.264, 0.187], [7.038, 0.48, 0.536], [8.707, 7.732, 1.862], [8.215, 3.009, 4.086], [6.299, 8.811, 1.986], [4.384, 4.083, 6.393], [8.107, 2.627, 1.153], [9.898, 8.234, 4.389], [5.037, 1.183, 7.703], [4.778, 1.538, 0.216], [8.048, 5.197, 2.472], [6.886, 7.589, 4.216], [7.758, 10.515, 8.297], [3.668, 7.756, 0.539], [5.878, 3.793, 1.034], [4.487, 6.517, 6.249], [1.243, 2.052, 4.507], [6.989, 2.315, 8.996], [3.629, 1.058, 5.239], [6.235, 6.598, 0.421], [9.775, 9.941, 0.657], [1.123, 0.714, 2.312], [5.481, 4.465, 8.587], [10.198, 4.213, 5.515], [1.426, 2.858, 7.324], [6.213, 1.535, 2.949]]}}, "structure_relaxed_by_dft": {"cubic_cell_side_angstrom": 10.579, "positions_angstrom": {"Al": [[0.57, 7.508, 8.152], [6.31, 2.065, 1.238], [5.152, 7.937, 7.159], [8.146, 8.002, 5.516], [2.862, 9.491, 9.33], [3.739, 0.399, 6.857], [1.064, 1.303, 8.212], [1.056, 3.233, 5.654], [10.212, 7.674, 2.846], [2.878, 8.584, 5.289], [9.127, 0.615, 7.363], [8.046, 8.763, 8.182], [6.05, 4.986, 10.212], [4.296, 5.445, 7.719], [8.537, 3.66, 2.488], [4.664, 1.978, 4.062], [0.803, 9.863, 1.193], [2.256, 0.742, 4.015], [0.139, 9.437, 5.751], [2.899, 6.477, 9.903], [10.456, 1.63, 3.109], [5.849, 8.949, 3.766], [5.342, 7.957, 10.216], [8.59, 3.502, 5.663]], "Hf": [[8.782, 5.587, 7.902], [4.097, 4.507, 1.806], [8.768, 2.952, 9.784], [3.768, 5.302, 4.825], [5.928, 3.044, 7.227], [7.989, 9.43, 0.904], [6.926, 6.709, 2.358], [6.064, 0.477, 9.323], [3.092, 7.592, 2.47], [7.444, 1.155, 4.419], [0.818, 4.723, 1.644], [0.374, 6.194, 5.311], [2.828, 1.532, 0.797], [1.102, 4.167, 8.956]], "O": [[2.504, 5.71, 2.382], [10.433, 3.827, 0.057], [9.064, 0.62, 3.341], [4.262, 3.686, 3.718], [6.571, 10.035, 4.868], [7.512, 4.335, 6.753], [4.743, 7.102, 8.695], [5.899, 2.194, 5.389], [6.913, 7.935, 7.07], [2.389, 3.395, 1.495], [0.346, 5.83, 7.659], [4.079, 8.799, 3.836], [7.041, 8.746, 9.813], [9.389, 7.647, 8.598], [4.641, 9.53, 9.432], [10.264, 3.28, 2.588], [1.363, 5.744, 10.521], [9.878, 1.413, 8.847], [1.026, 8.043, 6.511], [4.027, 9.2, 6.559], [4.122, 5.329, 0.027], [2.397, 7.056, 4.541], [3.48, 1.223, 2.812], [4.843, 6.203, 2.968], [8.998, 6.505, 6.01], [1.922, 4.707, 5.227], [8.487, 1.782, 6.179], [1.136, 8.365, 2.106], [1.98, 7.972, 9.114], [2.722, 5.361, 8.438], [9.718, 3.877, 8.213], [0.239, 0.3, 6.844], [2.475, 0.135, 8.096], [0.079, 6.014, 3.231], [1.822, 2.246, 9.69], [8.969, 9.338, 6.48], [1.683, 9.801, 4.754], [7.817, 4.906, 9.603], [2.206, 10.226, 0.202], [7.018, 0.545, 0.533], [8.706, 7.849, 1.992], [8.008, 3.195, 4.06], [6.275, 8.818, 2.043], [4.367, 4.161, 6.414], [8.07, 2.67, 1.128], [9.953, 8.273, 4.476], [4.972, 1.238, 7.755], [4.741, 1.58, 0.246], [8.169, 5.29, 2.266], [6.927, 7.562, 4.269], [7.715, 10.505, 8.239], [3.698, 7.778, 0.554], [5.865, 3.835, 1.056], [4.467, 6.611, 6.252], [0.988, 1.925, 4.482], [6.975, 2.326, 8.955], [3.495, 1.144, 5.289], [6.259, 6.615, 0.44], [9.836, 9.852, 0.473], [1.091, 0.688, 2.238], [5.467, 4.499, 8.606], [10.16, 4.203, 5.519], [1.416, 2.815, 7.293], [6.072, 1.579, 2.929]]}}, "run_times": ["melt and quench on the learned potential PET-MAD-S 1.6 (with VASP's single points, to correct its pressure), 3 runs (102 atoms): 5,782 to 7,829 s each on 4 vCPUs (AMD EPYC).", "r²SCAN+rVV10 relaxation in VASP, 6 runs (102 atoms): 198 to 1,092 s each on 16 vCPUs (AMD EPYC, Intel Xeon).", "r²SCAN response to a field in VASP, 4 runs (102 atoms): 1,119 to 1,566 s each on 16 vCPUs (AMD EPYC, Intel Xeon).", "r²SCAN+rVV10 force constants in VASP, 4 runs (102 atoms): 394 to 479 s each on 16 vCPUs (AMD EPYC, Intel Xeon).", "r²SCAN+rVV10 elastic constants in VASP, 6 runs (102 atoms): 579 to 1,401 s each on 16 vCPUs (Intel Xeon).", "HSE06 levels in VASP, 4 runs (102 atoms): 125 to 229 s each on 16 vCPUs (AMD EPYC).", "r²SCAN optical spectrum in VASP, 4 runs (102 atoms): 410 to 912 s each on 16 vCPUs (AMD EPYC, Intel Xeon).", "melt and quench on the learned potential PET-MAD-S 1.6, 3 runs (102 atoms): 8,857 to 9,044 s each on 4 vCPUs (AMD EPYC)."]}